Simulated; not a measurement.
{"formula": "NaNpW2O8", "space_group": "I-4", "property": "band gap", "method": {"name": "HSE06, without phonons or spin–orbit coupling", "program": "dft", "known_error": "We have no test on such magnets, and in our tests on four magnetic dioxides of actinides HSE06 missed the measured gap by 0.3 eV on average."}, "notes": ["Whether the gap is direct is judged in the zone of the magnetic cell, which is twice as large as the crystal's primitive cell and folds its bands.", "Spin–orbit coupling, which is left out, splits a partly filled f shell, and may change this gap markedly.", "The remaining notes are on the crystal's structure and ground state.", "A partly filled 5f shell has several states in r²SCAN, and a calculation can end in one that is up to 0.1 eV per atom above the lowest, with another gap and another ranking of the magnetic orders.", "The ground state's moments on neptunium are the spins alone, without the orbital moments that spin–orbit coupling brings. The real moments on neptunium, and their order, may be quite different, or they may vanish.", "r²SCAN puts the filled 5f levels of neptunium too high and the empty ones too low, so the real gap may be much wider than r²SCAN's, as it was by 1.5 to 2 eV in our tests of three dioxides.", "r²SCAN can choose the wrong magnetic order, or give one to a crystal that really has none."], "caution": "The crystal's structure or ground state is in some doubt; see the notes after the results.", "values": {"band_gap_eV": 2.44, "gap_type": "indirect", "least_direct_gap_eV": 2.47, "band_gap_with_spin_orbit_eV": null}, "structure": {"cell": {"a": 5.31, "c": 11.45}, "sites": [["Na", "2a", 0, 0, 0], ["Np", "2c", 0, 0.5, 0.25], ["W", "2b", 0, 0, 0.5], ["W", "2d", 0, 0.5, 0.75], ["O", "8g", 0.1467, 0.237, 0.4121], ["O", "8g", 0.1562, 0.7386, 0.8335]], "relaxed_in": "r²SCAN", "starting_structure": "a calculated one from the Open Quantum Materials Database"}, "ground_state": {"method": "r²SCAN", "program": "dft", "energy_above_hull_meV_per_atom": 11, "band_gap_eV": 1.29, "band_gap_with_spin_orbit_eV": 1.01, "magnetic_order": "antiferromagnetic"}, "notes_on_the_results": {"notes": ["HSE06 with spin–orbit coupling isn't set up here for magnets. The change that the coupling makes in r²SCAN would leave a gap of 2.16 eV, but what it does to this partly filled shell there needn't hold in HSE06.", "The remaining notes are on the crystal's structure and ground state.", "In its magnetic order, a distortion strains the crystal by up to 0.4% and shifts atoms by up to 0.02 Å, which is averaged out in the structure that is given."]}, "run_times": {"this_property": ["HSE06 single point with band energies, 2 runs (24 atoms, 3×3×3 k-mesh, bands at 5 k-points, spin-polarised): 13 to 15 min each on 16 vCPUs (Intel Xeon).", "PBEsol+U single point, 2 runs (24 atoms, 8 k-points, spin-polarised): 20 to 61 s each on 4 vCPUs (Intel Xeon).", "PBEsol+U search for the lowest filling of the orbitals (24 atoms, 8 k-points, spin-polarised, light settings): 2.9 min on 4 vCPUs (Intel Xeon).", "Together these used 7.9 vCPU-hours."]}}